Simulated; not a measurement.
{"formula": "AgMnScBr6", "space_group": "P-31c", "property": "electric field gradients and quadrupole couplings", "method": {"name": "r²SCAN+U+rVV10 (U = 1.7 eV on Mn)", "program": "dft", "known_error": "In our tests on 74 crystals, none a known magnet or with a U, 83 quadrupole couplings lay typically 10% from the measured ones, but small ones can be far off, and in four salts with nearly degenerate d orbitals Fe's Mössbauer splittings were mostly 1.6 to 3 times too large."}, "notes": ["The gradients are for atoms at rest. Vzz is the tensor's principal value of largest size. A coupling is the size of eQVzz/h, for the isotope's tabulated quadrupole moment Q (Stone, IAEA, INDC(NDS)-0833, 2021).", "The gradients are those of the magnetic state, whose order, uneven filling of the orbitals or slight distortion can give a site a gradient or an asymmetry that the structure's symmetry forbids. Where it makes a site's atoms differ, the largest is given. An NQR line leaves out the hyperfine field of that order, which would split it.", "The remaining notes are on the crystal's structure and ground state.", "In our tests on five chlorides and bromides, the gap in r²SCAN with a U was up to 1.5 eV too narrow.", "r²SCAN+U+rVV10 can choose the wrong magnetic order, or give one to a crystal that really has none."], "values": {"sites": {"Ag": {"Vzz_1e21_V_per_m2": -0.79, "asymmetry": 0.0}, "Mn": {"Vzz_1e21_V_per_m2": 0.146, "asymmetry": 0.0, "isotope": "55Mn", "quadrupole_coupling_size_MHz": 1.17, "highest_NQR_line_MHz": 0.35}, "Sc": {"Vzz_1e21_V_per_m2": 0.04, "asymmetry": 0.02, "isotope": "45Sc", "quadrupole_coupling_size_MHz": 0.215, "highest_NQR_line_MHz": 0.046}, "Br": {"Vzz_1e21_V_per_m2": -17.0, "asymmetry": 0.45, "Vzz_axis": "at 83° to its shortest bond (to Sc)", "isotope": "79Br", "quadrupole_coupling_size_MHz": 127, "highest_NQR_line_MHz": 65.5}}}, "structure": {"cell": {"a": 6.733, "c": 12.505}, "sites": [["Ag", "2b", 0, 0, 0], ["Mn", "2c", "1/3", "2/3", 0.25], ["Sc", "2d", "2/3", "1/3", 0.25], ["Br", "12i", 0.0038, 0.3527, 0.6283]], "relaxed_in": "r²SCAN+U+rVV10 (U = 1.7 eV on Mn)", "starting_structure": "a calculated one from the Alexandria database"}, "ground_state": {"method": "r²SCAN+U+rVV10", "program": "dft", "energy_above_hull_meV_per_atom": 21, "magnetic_order": "antiferromagnetic"}, "notes_on_the_results": {"notes": ["By Löwdin's projections, Br's p orbital along the axis of Vzz holds 1.92 electrons, and the two across it 1.79 each on average. These counts move charge from anions to cations, so they compare only between sites with like neighbours, and to about 0.03 electron. In our tests an imbalance of under 0.2 electron followed the gradient poorly."]}, "run_times": {"this_property": ["r²SCAN+U+rVV10 single point with electric field gradients (36 atoms, 54 k-points, spin-polarised): 89 s on 16 vCPUs (Intel Xeon).", "r²SCAN+U+rVV10 single point (36 atoms, 54 k-points, spin-polarised): 73 s on 16 vCPUs (Intel Xeon).", "Together these used 43 vCPU-minutes."]}}